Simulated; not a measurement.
{"material": "amorphous Hf₀.₈Al₀.₂O₁.₁₆N₀.₅ on GaN", "family": "amorphous insulators on GaN and silicon carbide", "design": {"channel": "GaN", "host": "Hf", "guest": "Al", "share": 0.2, "nitrogen": 0.3}, "what": "one periodic stack of amorphous Hf₀.₈Al₀.₂O₁.₁₆N₀.₅ and GaN(0001), with two interfaces", "formula": "Al8Ga120Hf32H18N142O52", "method": "Quenched from the melt with the learned potential PET-MAD, and partly relaxed in r²SCAN with the channel's inner planes held. The barriers use this stack's line-up, HSE06 edges for the channel, and dielectric-dependent PBE0 edges for the vibrating glass. The channel is two mirrored halves, whose backs are capped with hydrogen and face each other across a gap.", "check_against_measurements": {"summary": "Barriers for holes were compared with 18 photoemission values from three groups, mostly of simple oxides on GaN. A change of insulator within one group's values was 0.63 eV off, against 1.03 eV for predicting no change, but among the metal oxides alone it was hardly better than predicting no change. Barriers for electrons failed the same check (1.6 eV off, no better than no change), and oxynitrides, the interface's own dipole and the other properties are unchecked.", "properties": {"barrier for holes": {"bar": "missed, with an error in a change of 0.63 eV, where 0.5 was allowed and predicting no change gives 1.03", "least_change_taken_as_resolved": "0.65 eV"}}, "failed": {"barrier for electrons": "an error in a change of 1.63 eV, against a bar of 0.50 and 1.60 for predicting no change"}}, "known_limit": "Against 12 measured cases on GaN and SiC, ten of this method's conduction edges were within about 0.8 eV, as often high as low. MgO's was about 3 eV too low, and that of an oxide of Al and Ti 1.5 eV too high. So a change in the barrier for electrons between insulators was no better than predicting none.", "caveats": ["By our own rule, a cell is partly crystallised if its cations' strongest Bragg peak is over half a perfect crystal's. Glassy ones have 0.15 to 0.4 of it, and some lie between.", "The hybrid's gaps of these glasses can miss those of real films by about 2 eV either way. Silica's is 9.9 eV against a measured 8.9 (Afanas'ev and Stesmans, 2000), and MgO's barriers on GaN are 2.3 eV for holes and 0.1 for electrons, against a measured 1.2 and 2.8 (Supardan and colleagues, 2019)."], "against_photoemission": "This very pair wasn't compared. In the check's HfO₂ on GaN, the barrier for holes is 0.31 eV above the median of 2 series of measurements (whose values span 1.3 eV). Nitrogen moves the valence edge, and this design may miss by another amount.", "quench_ps": 13.8, "partly_crystallised": false, "strongest_bragg_peak_of_the_cations": 0.308, "barriers_ev": {"electrons": 1.416, "holes": -0.246}, "r2scan_gap_at_one_k_point_ev": 1.681, "largest_force_left_ev_angstrom": 0.061, "structure_from_learned_potential": {"lattice_angstrom": [[9.567, 5.524, 0.0], [-9.567, 5.524, 0.0], [0.0, 0.0, 44.315]], "sites_fractional": [["Ga", 0.9964, 0.5037, 0.634], ["Ga", 0.1604, 0.8305, 0.6326], ["Ga", 0.9976, 0.0024, 0.631], ["Ga", 0.1603, 0.3357, 0.6343], ["Ga", 0.3299, 0.6652, 0.6311], ["Ga", 0.3251, 0.1629, 0.6351], ["Ga", 0.4959, 0.4987, 0.6332], ["Ga", 0.6605, 0.8344, 0.6307], ["Ga", 0.495, 0.9994, 0.6308], ["Ga", 0.6616, 0.3337, 0.6349], ["Ga", 0.8309, 0.6669, 0.6334], ["Ga", 0.8303, 0.1701, 0.6336], ["N", 0.1633, 0.6656, 0.6184], ["N", 0.3274, 0.999, 0.6189], ["N", 0.164, 0.1707, 0.6189], ["N", 0.3295, 0.4976, 0.6185], ["N", 0.4949, 0.8332, 0.6172], ["N", 0.4924, 0.3296, 0.6197], ["N", 0.6628, 0.6664, 0.6188], ["N", 0.8292, 0.0028, 0.6184], ["N", 0.6627, 0.1675, 0.6187], ["N", 0.8291, 0.4995, 0.6189], ["N", 0.996, 0.8341, 0.618], ["N", 0.996, 0.3367, 0.619], ["Ga", 0.1658, 0.6661, 0.5743], ["Ga", 0.3322, 0.0002, 0.5746], ["Ga", 0.1673, 0.168, 0.5748], ["Ga", 0.3329, 0.499, 0.5745], ["Ga", 0.4993, 0.8333, 0.5735], ["Ga", 0.499, 0.3324, 0.5753], ["Ga", 0.6663, 0.6661, 0.5745], ["Ga", 0.833, 0.0011, 0.5742], ["Ga", 0.6669, 0.1675, 0.5746], ["Ga", 0.8328, 0.4996, 0.5749], ["Ga", 0.9993, 0.8331, 0.5742], ["Ga", 0.9998, 0.3341, 0.5749], ["N", 0.0, 0.5, 0.5601], ["N", 0.1667, 0.8333, 0.5601], ["N", 0.0, 0.0, 0.5601], ["N", 0.1667, 0.3333, 0.5601], ["N", 0.3333, 0.6667, 0.5601], ["N", 0.3333, 0.1667, 0.5601], ["N", 0.5, 0.5, 0.5601], ["N", 0.6667, 0.8333, 0.5601], ["N", 0.5, 0.0, 0.5601], ["N", 0.6667, 0.3333, 0.5601], ["N", 0.8333, 0.6667, 0.5601], ["N", 0.8333, 0.1667, 0.5601], ["Ga", 0.0, 0.5, 0.5159], ["Ga", 0.1667, 0.8333, 0.5159], ["Ga", 0.0, 0.0, 0.5159], ["Ga", 0.1667, 0.3333, 0.5159], ["Ga", 0.3333, 0.6667, 0.5159], ["Ga", 0.3333, 0.1667, 0.5159], ["Ga", 0.5, 0.5, 0.5159], ["Ga", 0.6667, 0.8333, 0.5159], ["Ga", 0.5, 0.0, 0.5159], ["Ga", 0.6667, 0.3333, 0.5159], ["Ga", 0.8333, 0.6667, 0.5159], ["Ga", 0.8333, 0.1667, 0.5159], ["N", 0.1667, 0.6667, 0.5015], ["N", 0.3333, 1.0, 0.5015], ["N", 0.1667, 0.1667, 0.5015], ["N", 0.3333, 0.5, 0.5015], ["N", 0.5, 0.8333, 0.5015], ["N", 0.5, 0.3333, 0.5015], ["N", 0.6667, 0.6667, 0.5015], ["N", 0.8333, 1.0, 0.5015], ["N", 0.6667, 0.1667, 0.5015], ["N", 0.8333, 0.5, 0.5015], ["N", 0.0, 0.8333, 0.5015], ["N", 1.0, 0.3333, 0.5015], ["Ga", 0.1667, 0.6667, 0.4573], ["Ga", 0.3333, 1.0, 0.4573], ["Ga", 0.1667, 0.1667, 0.4573], ["Ga", 0.3333, 0.5, 0.4573], ["Ga", 0.5, 0.8333, 0.4573], ["Ga", 0.5, 0.3333, 0.4573], ["Ga", 0.6667, 0.6667, 0.4573], ["Ga", 0.8333, 1.0, 0.4573], ["Ga", 0.6667, 0.1667, 0.4573], ["Ga", 0.8333, 0.5, 0.4573], ["Ga", 0.0, 0.8333, 0.4573], ["Ga", 1.0, 0.3333, 0.4573], ["N", 0.0, 0.5, 0.4429], ["N", 0.1667, 0.8333, 0.4429], ["N", 0.0, 0.0, 0.4429], ["N", 0.1667, 0.3333, 0.4429], ["N", 0.3333, 0.6667, 0.4429], ["N", 0.3333, 0.1667, 0.4429], ["N", 0.5, 0.5, 0.4429], ["N", 0.6667, 0.8333, 0.4429], ["N", 0.5, 0.0, 0.4429], ["N", 0.6667, 0.3333, 0.4429], ["N", 0.8333, 0.6667, 0.4429], ["N", 0.8333, 0.1667, 0.4429], ["Ga", 0.0, 0.5, 0.3987], ["Ga", 0.1667, 0.8333, 0.3987], ["Ga", 0.0, 0.0, 0.3987], ["Ga", 0.1667, 0.3333, 0.3987], ["Ga", 0.3333, 0.6667, 0.3987], ["Ga", 0.3333, 0.1667, 0.3987], ["Ga", 0.5, 0.5, 0.3987], ["Ga", 0.6667, 0.8333, 0.3987], ["Ga", 0.5, 0.0, 0.3987], ["Ga", 0.6667, 0.3333, 0.3987], ["Ga", 0.8333, 0.6667, 0.3987], ["Ga", 0.8333, 0.1667, 0.3987], ["N", 0.1667, 0.6667, 0.3843], ["N", 0.3333, 1.0, 0.3843], ["N", 0.1667, 0.1667, 0.3843], ["N", 0.3333, 0.5, 0.3843], ["N", 0.5, 0.8333, 0.3843], ["N", 0.5, 0.3333, 0.3843], ["N", 0.6667, 0.6667, 0.3843], ["N", 0.8333, 1.0, 0.3843], ["N", 0.6667, 0.1667, 0.3843], ["N", 0.8333, 0.5, 0.3843], ["N", 0.0, 0.8333, 0.3843], ["N", 1.0, 0.3333, 0.3843], ["H", 0.3333, 1.0, 0.3613], ["H", 0.1667, 0.1667, 0.3613], ["H", 0.3333, 0.5, 0.3613], ["H", 0.5, 0.8333, 0.3613], ["H", 0.6667, 0.6667, 0.3613], ["H", 0.6667, 0.1667, 0.3613], ["H", 0.8333, 0.5, 0.3613], ["H", 0.0, 0.8333, 0.3613], ["H", 1.0, 0.3333, 0.3613], ["Ga", 0.0015, 0.5045, 0.003], ["Ga", 0.1695, 0.8341, 0.9999], ["Ga", 0.0097, 0.0017, 0.998], ["Ga", 0.1704, 0.3324, 0.9998], ["Ga", 0.3335, 0.6667, 0.9983], ["Ga", 0.3368, 0.1695, 0.996], ["Ga", 0.5021, 0.5002, 0.008], ["Ga", 0.6662, 0.8322, 0.9991], ["Ga", 0.4981, 0.9977, 0.9999], ["Ga", 0.6733, 0.3363, 0.0034], ["Ga", 0.8371, 0.6686, 0.9979], ["Ga", 0.8365, 0.1673, 0.0078], ["N", 0.1704, 0.6691, 0.0155], ["N", 0.3353, 0.004, 0.0138], ["N", 0.1717, 0.1673, 0.0143], ["N", 0.335, 0.5017, 0.0149], ["N", 0.5007, 0.8331, 0.0139], ["N", 0.5022, 0.3324, 0.015], ["N", 0.6704, 0.6677, 0.0148], ["N", 0.8387, 0.9995, 0.013], ["N", 0.6664, 0.163, 0.0153], ["N", 0.8355, 0.5049, 0.0161], ["N", 0.0015, 0.834, 0.0139], ["N", 0.0031, 0.3351, 0.0154], ["Ga", 0.1681, 0.6682, 0.0589], ["Ga", 0.333, 0.0008, 0.0579], ["Ga", 0.1677, 0.1662, 0.058], ["Ga", 0.332, 0.5007, 0.0593], ["Ga", 0.4996, 0.833, 0.058], ["Ga", 0.4988, 0.3309, 0.0595], ["Ga", 0.6693, 0.6682, 0.0592], ["Ga", 0.8347, 0.998, 0.0588], ["Ga", 0.6648, 0.1653, 0.0599], ["Ga", 0.8341, 0.5019, 0.0594], ["Ga", 0.0006, 0.8334, 0.058], ["Ga", 0.0021, 0.3351, 0.0598], ["N", 0.0, 0.5, 0.0731], ["N", 0.1667, 0.8333, 0.0731], ["N", 0.0, 0.0, 0.0731], ["N", 0.1667, 0.3333, 0.0731], ["N", 0.3333, 0.6667, 0.0731], ["N", 0.3333, 0.1667, 0.0731], ["N", 0.5, 0.5, 0.0731], ["N", 0.6667, 0.8333, 0.0731], ["N", 0.5, 0.0, 0.0731], ["N", 0.6667, 0.3333, 0.0731], ["N", 0.8333, 0.6667, 0.0731], ["N", 0.8333, 0.1667, 0.0731], ["Ga", 0.0, 0.5, 0.1172], ["Ga", 0.1667, 0.8333, 0.1172], ["Ga", 0.0, 0.0, 0.1172], ["Ga", 0.1667, 0.3333, 0.1172], ["Ga", 0.3333, 0.6667, 0.1172], ["Ga", 0.3333, 0.1667, 0.1172], ["Ga", 0.5, 0.5, 0.1172], ["Ga", 0.6667, 0.8333, 0.1172], ["Ga", 0.5, 0.0, 0.1172], ["Ga", 0.6667, 0.3333, 0.1172], ["Ga", 0.8333, 0.6667, 0.1172], ["Ga", 0.8333, 0.1667, 0.1172], ["N", 0.1667, 0.6667, 0.1317], ["N", 0.3333, 1.0, 0.1317], ["N", 0.1667, 0.1667, 0.1317], ["N", 0.3333, 0.5, 0.1317], ["N", 0.5, 0.8333, 0.1317], ["N", 0.5, 0.3333, 0.1317], ["N", 0.6667, 0.6667, 0.1317], ["N", 0.8333, 1.0, 0.1317], ["N", 0.6667, 0.1667, 0.1317], ["N", 0.8333, 0.5, 0.1317], ["N", 0.0, 0.8333, 0.1317], ["N", 1.0, 0.3333, 0.1317], ["Ga", 0.1667, 0.6667, 0.1758], ["Ga", 0.3333, 1.0, 0.1758], ["Ga", 0.1667, 0.1667, 0.1758], ["Ga", 0.3333, 0.5, 0.1758], ["Ga", 0.5, 0.8333, 0.1758], ["Ga", 0.5, 0.3333, 0.1758], ["Ga", 0.6667, 0.6667, 0.1758], ["Ga", 0.8333, 1.0, 0.1758], ["Ga", 0.6667, 0.1667, 0.1758], ["Ga", 0.8333, 0.5, 0.1758], ["Ga", 0.0, 0.8333, 0.1758], ["Ga", 1.0, 0.3333, 0.1758], ["N", 0.0, 0.5, 0.1903], ["N", 0.1667, 0.8333, 0.1903], ["N", 0.0, 0.0, 0.1903], ["N", 0.1667, 0.3333, 0.1903], ["N", 0.3333, 0.6667, 0.1903], ["N", 0.3333, 0.1667, 0.1903], ["N", 0.5, 0.5, 0.1903], ["N", 0.6667, 0.8333, 0.1903], ["N", 0.5, 0.0, 0.1903], ["N", 0.6667, 0.3333, 0.1903], ["N", 0.8333, 0.6667, 0.1903], ["N", 0.8333, 0.1667, 0.1903], ["Ga", 0.0, 0.5, 0.2344], ["Ga", 0.1667, 0.8333, 0.2344], ["Ga", 0.0, 0.0, 0.2344], ["Ga", 0.1667, 0.3333, 0.2344], ["Ga", 0.3333, 0.6667, 0.2344], ["Ga", 0.3333, 0.1667, 0.2344], ["Ga", 0.5, 0.5, 0.2344], ["Ga", 0.6667, 0.8333, 0.2344], ["Ga", 0.5, 0.0, 0.2344], ["Ga", 0.6667, 0.3333, 0.2344], ["Ga", 0.8333, 0.6667, 0.2344], ["Ga", 0.8333, 0.1667, 0.2344], ["N", 0.1667, 0.6667, 0.2489], ["N", 0.3333, 1.0, 0.2489], ["N", 0.1667, 0.1667, 0.2489], ["N", 0.3333, 0.5, 0.2489], ["N", 0.5, 0.8333, 0.2489], ["N", 0.5, 0.3333, 0.2489], ["N", 0.6667, 0.6667, 0.2489], ["N", 0.8333, 1.0, 0.2489], ["N", 0.6667, 0.1667, 0.2489], ["N", 0.8333, 0.5, 0.2489], ["N", 0.0, 0.8333, 0.2489], ["N", 1.0, 0.3333, 0.2489], ["H", 0.3333, 1.0, 0.2719], ["H", 0.1667, 0.1667, 0.2719], ["H", 0.3333, 0.5, 0.2719], ["H", 0.5, 0.8333, 0.2719], ["H", 0.6667, 0.6667, 0.2719], ["H", 0.6667, 0.1667, 0.2719], ["H", 0.8333, 0.5, 0.2719], ["H", 0.0, 0.8333, 0.2719], ["H", 1.0, 0.3333, 0.2719], ["N", 0.4599, 0.0943, 0.7275], ["N", 0.2, 0.8087, 0.8997], ["Al", 0.0165, 0.9125, 0.7488], ["O", 0.6934, 0.33, 0.9628], ["O", 0.0694, 0.9404, 0.7901], ["Hf", 0.0861, 0.5208, 0.8103], ["O", 0.1422, 0.6884, 0.7776], ["Hf", 0.2236, 0.1495, 0.8107], ["O", 0.7008, 0.476, 0.7975], ["N", 0.3603, 0.1966, 0.9534], ["N", 0.8066, 0.7727, 0.783], ["O", 0.3429, 0.0879, 0.7871], ["O", 0.3074, 0.808, 0.7224], ["O", 0.8287, 0.1969, 0.6755], ["Al", 0.8295, 0.0913, 0.744], ["O", 0.9922, 0.5011, 0.9617], ["O", 0.6563, 0.8449, 0.6733], ["O", 0.588, 0.3846, 0.74], ["N", 0.1872, 0.0611, 0.7343], ["O", 0.0727, 0.1897, 0.7915], ["Hf", 0.9496, 0.0175, 0.8785], ["O", 0.6402, 0.3818, 0.9118], ["Hf", 0.1437, 0.4813, 0.9377], ["N", 0.15, 0.3439, 0.6776], ["N", 0.9137, 0.6475, 0.897], ["O", 0.2587, 0.963, 0.8397], ["Al", 0.7387, 0.749, 0.9362], ["N", 0.6518, 0.2488, 0.849], ["Hf", 0.4912, 0.1142, 0.8202], ["Hf", 0.677, 0.643, 0.8143], ["N", 0.4459, 0.102, 0.8929], ["Hf", 0.5982, 0.0349, 0.8799], ["O", 0.14, 0.0158, 0.8983], ["O", 0.496, 0.8462, 0.9003], ["N", 0.6465, 0.3305, 0.6771], ["Al", 0.9835, 0.6656, 0.6957], ["O", 0.4179, 0.85, 0.7785], ["Hf", 0.4848, 0.8309, 0.6996], ["O", 0.0443, 0.8003, 0.7248], ["O", 0.6834, 0.5229, 0.8553], ["O", 0.8714, 0.8588, 0.9093], ["Hf", 0.072, 0.618, 0.8756], ["Hf", 0.4363, 0.5936, 0.8892], ["O", 0.1622, 0.4994, 0.7309], ["O", 0.6727, 0.6788, 0.7218], ["Hf", 0.3493, 0.8262, 0.9319], ["Hf", 0.1366, 0.1632, 0.7009], ["N", 0.9879, 0.649, 0.8332], ["Hf", 0.1786, 0.1838, 0.9329], ["Al", 0.5211, 0.0119, 0.7564], ["O", 0.1773, 0.8329, 0.9581], ["N", 0.8407, 0.6716, 0.9548], ["Hf", 0.7998, 0.4368, 0.8312], ["Hf", 0.8938, 0.9546, 0.8077], ["Hf", 0.9837, 0.3584, 0.7025], ["Hf", 0.6403, 0.1687, 0.6985], ["O", 0.985, 0.0075, 0.6731], ["Hf", 0.39, 0.2214, 0.7488], ["Hf", 0.3328, 0.4984, 0.6995], ["Hf", 0.5275, 0.1901, 0.9359], ["Hf", 0.8301, 0.4944, 0.9333], ["Hf", 0.906, 0.2678, 0.8842], ["O", 0.5138, 0.9499, 0.8367], ["Hf", 0.6645, 0.5005, 0.7004], ["N", 0.632, 0.963, 0.7317], ["O", 0.8963, 0.4113, 0.7918], ["O", 0.4951, 0.4979, 0.6762], ["O", 0.7229, 0.1804, 0.9096], ["O", 0.0594, 0.065, 0.841], ["O", 0.2514, 0.534, 0.7867], ["N", 0.3075, 0.3382, 0.7268], ["O", 0.1404, 0.8072, 0.6738], ["O", 0.4816, 0.6444, 0.8475], ["Al", 0.2663, 0.9789, 0.8801], ["N", 0.8785, 0.9461, 0.7332], ["O", 0.5442, 0.6913, 0.7922], ["O", 0.2413, 0.567, 0.8971], ["O", 0.6648, 0.8171, 0.959], ["O", 0.0479, 0.0084, 0.9563], ["O", 0.3944, 0.3973, 0.8898], ["O", 0.3387, 0.3203, 0.7845], ["O", 0.3966, 0.2329, 0.838], ["O", 0.9998, 0.5215, 0.6773], ["O", 0.3548, 0.6641, 0.6726], ["O", 0.2404, 0.6934, 0.8355], ["Hf", 0.7619, 0.3891, 0.7577], ["O", 0.4858, 0.0022, 0.9572], ["Hf", 0.2563, 0.954, 0.7066], ["Hf", 0.1898, 0.349, 0.7625], ["N", 0.8022, 0.2552, 0.7326], ["O", 0.9724, 0.4513, 0.909], ["O", 0.4922, 0.9894, 0.6735], ["O", 0.8536, 0.5317, 0.7251], ["N", 0.8045, 0.8113, 0.8453], ["Hf", 0.5245, 0.3275, 0.8736], ["Al", 0.2748, 0.6778, 0.7516], ["Al", 0.7826, 0.6895, 0.8781], ["O", 0.2759, 0.119, 0.6762], ["O", 0.7973, 0.0668, 0.8659], ["O", 0.0185, 0.2209, 0.7321], ["N", 0.3084, 0.6566, 0.9563], ["N", 0.9847, 0.4172, 0.8497], ["N", 0.0374, 0.2067, 0.9008], ["Hf", 0.4313, 0.7564, 0.8175], ["O", 0.6342, 0.6537, 0.9045], ["Hf", 0.6651, 0.7988, 0.7551], ["O", 0.6049, 0.1596, 0.7826], ["Hf", 0.8163, 0.839, 0.6934], ["Hf", 0.132, 0.8091, 0.8099], ["Hf", 0.0413, 0.8286, 0.9262], ["N", 0.1654, 0.3304, 0.9579], ["N", 0.8339, 0.671, 0.6763], ["O", 0.4306, 0.6701, 0.7324], ["O", 0.7772, 0.0077, 0.7821]]}, "structure_after_r2scan": {"lattice_angstrom": [[9.567, 5.524, 0.0], [-9.567, 5.524, 0.0], [0.0, 0.0, 44.315]], "sites_fractional": [["Ga", 0.9961, 0.5, 0.6334], ["Ga", 0.1604, 0.8272, 0.6328], ["Ga", 0.9972, 0.9987, 0.6304], ["Ga", 0.1592, 0.3306, 0.6341], ["Ga", 0.33, 0.662, 0.6314], ["Ga", 0.3239, 0.1584, 0.6354], ["Ga", 0.4958, 0.4955, 0.633], ["Ga", 0.66, 0.8315, 0.631], ["Ga", 0.4945, 0.9956, 0.6311], ["Ga", 0.6609, 0.3308, 0.6345], ["Ga", 0.8306, 0.6633, 0.6333], ["Ga", 0.8293, 0.1664, 0.6329], ["N", 0.1638, 0.6628, 0.6183], ["N", 0.3274, 0.9957, 0.619], ["N", 0.1639, 0.1667, 0.6186], ["N", 0.3292, 0.4945, 0.6185], ["N", 0.4948, 0.8302, 0.6173], ["N", 0.4912, 0.3263, 0.6195], ["N", 0.6625, 0.664, 0.6187], ["N", 0.8285, 0.9994, 0.6181], ["N", 0.6614, 0.1639, 0.6186], ["N", 0.8289, 0.4965, 0.6185], ["N", 0.9964, 0.8307, 0.6178], ["N", 0.9954, 0.3334, 0.6186], ["Ga", 0.166, 0.666, 0.5745], ["Ga", 0.3322, 1.0, 0.5748], ["Ga", 0.1675, 0.1677, 0.5748], ["Ga", 0.3328, 0.4987, 0.5747], ["Ga", 0.4994, 0.8331, 0.5738], ["Ga", 0.4986, 0.3319, 0.5753], ["Ga", 0.6663, 0.6659, 0.5747], ["Ga", 0.8328, 0.0006, 0.5742], ["Ga", 0.6664, 0.1671, 0.5747], ["Ga", 0.8328, 0.4993, 0.5749], ["Ga", 0.9995, 0.8326, 0.5743], ["Ga", 0.9999, 0.3338, 0.5748], ["N", 0.0, 0.5, 0.5601], ["N", 0.1667, 0.8333, 0.5601], ["N", 0.0, 0.0, 0.5601], ["N", 0.1667, 0.3333, 0.5601], ["N", 0.3333, 0.6667, 0.5601], ["N", 0.3333, 0.1667, 0.5601], ["N", 0.5, 0.5, 0.5601], ["N", 0.6667, 0.8333, 0.5601], ["N", 0.5, 0.0, 0.5601], ["N", 0.6667, 0.3333, 0.5601], ["N", 0.8333, 0.6667, 0.5601], ["N", 0.8333, 0.1667, 0.5601], ["Ga", 0.0, 0.5, 0.5159], ["Ga", 0.1667, 0.8333, 0.5159], ["Ga", 0.0, 0.0, 0.5159], ["Ga", 0.1667, 0.3333, 0.5159], ["Ga", 0.3333, 0.6667, 0.5159], ["Ga", 0.3333, 0.1667, 0.5159], ["Ga", 0.5, 0.5, 0.5159], ["Ga", 0.6667, 0.8333, 0.5159], ["Ga", 0.5, 0.0, 0.5159], ["Ga", 0.6667, 0.3333, 0.5159], ["Ga", 0.8333, 0.6667, 0.5159], ["Ga", 0.8333, 0.1667, 0.5159], ["N", 0.1667, 0.6667, 0.5015], ["N", 0.3333, 1.0, 0.5015], ["N", 0.1667, 0.1667, 0.5015], ["N", 0.3333, 0.5, 0.5015], ["N", 0.5, 0.8333, 0.5015], ["N", 0.5, 0.3333, 0.5015], ["N", 0.6667, 0.6667, 0.5015], ["N", 0.8333, 1.0, 0.5015], ["N", 0.6667, 0.1667, 0.5015], ["N", 0.8333, 0.5, 0.5015], ["N", 0.0, 0.8333, 0.5015], ["N", 1.0, 0.3333, 0.5015], ["Ga", 0.1667, 0.6667, 0.4573], ["Ga", 0.3333, 1.0, 0.4573], ["Ga", 0.1667, 0.1667, 0.4573], ["Ga", 0.3333, 0.5, 0.4573], ["Ga", 0.5, 0.8333, 0.4573], ["Ga", 0.5, 0.3333, 0.4573], ["Ga", 0.6667, 0.6667, 0.4573], ["Ga", 0.8333, 1.0, 0.4573], ["Ga", 0.6667, 0.1667, 0.4573], ["Ga", 0.8333, 0.5, 0.4573], ["Ga", 0.0, 0.8333, 0.4573], ["Ga", 1.0, 0.3333, 0.4573], ["N", 0.0, 0.5, 0.4429], ["N", 0.1667, 0.8333, 0.4429], ["N", 0.0, 0.0, 0.4429], ["N", 0.1667, 0.3333, 0.4429], ["N", 0.3333, 0.6667, 0.4429], ["N", 0.3333, 0.1667, 0.4429], ["N", 0.5, 0.5, 0.4429], ["N", 0.6667, 0.8333, 0.4429], ["N", 0.5, 0.0, 0.4429], ["N", 0.6667, 0.3333, 0.4429], ["N", 0.8333, 0.6667, 0.4429], ["N", 0.8333, 0.1667, 0.4429], ["Ga", 0.0, 0.5, 0.3987], ["Ga", 0.1667, 0.8333, 0.3987], ["Ga", 0.0, 0.0, 0.3987], ["Ga", 0.1667, 0.3333, 0.3987], ["Ga", 0.3333, 0.6667, 0.3987], ["Ga", 0.3333, 0.1667, 0.3987], ["Ga", 0.5, 0.5, 0.3987], ["Ga", 0.6667, 0.8333, 0.3987], ["Ga", 0.5, 0.0, 0.3987], ["Ga", 0.6667, 0.3333, 0.3987], ["Ga", 0.8333, 0.6667, 0.3987], ["Ga", 0.8333, 0.1667, 0.3987], ["N", 0.1667, 0.6667, 0.3843], ["N", 0.3333, 1.0, 0.3843], ["N", 0.1667, 0.1667, 0.3843], ["N", 0.3333, 0.5, 0.3843], ["N", 0.5, 0.8333, 0.3843], ["N", 0.5, 0.3333, 0.3843], ["N", 0.6667, 0.6667, 0.3843], ["N", 0.8333, 1.0, 0.3843], ["N", 0.6667, 0.1667, 0.3843], ["N", 0.8333, 0.5, 0.3843], ["N", 0.0, 0.8333, 0.3843], ["N", 1.0, 0.3333, 0.3843], ["H", 0.3333, 1.0, 0.3613], ["H", 0.1667, 0.1667, 0.3613], ["H", 0.3333, 0.5, 0.3613], ["H", 0.5, 0.8333, 0.3613], ["H", 0.6667, 0.6667, 0.3613], ["H", 0.6667, 0.1667, 0.3613], ["H", 0.8333, 0.5, 0.3613], ["H", 0.0, 0.8333, 0.3613], ["H", 1.0, 0.3333, 0.3613], ["Ga", 0.0041, 0.5064, 0.0026], ["Ga", 0.1719, 0.8364, 0.9996], ["Ga", 0.012, 0.0038, 0.9977], ["Ga", 0.1726, 0.3348, 0.9996], ["Ga", 0.3361, 0.6698, 0.9981], ["Ga", 0.3392, 0.1721, 0.9961], ["Ga", 0.5038, 0.5019, 0.0072], ["Ga", 0.6689, 0.834, 0.9987], ["Ga", 0.501, 0.0014, 0.9998], ["Ga", 0.6768, 0.3401, 0.0033], ["Ga", 0.8406, 0.6707, 0.9971], ["Ga", 0.8384, 0.1696, 0.0069], ["N", 0.1725, 0.6714, 0.0155], ["N", 0.3376, 0.006, 0.014], ["N", 0.1735, 0.1695, 0.0143], ["N", 0.3375, 0.5042, 0.0149], ["N", 0.5042, 0.8365, 0.0138], ["N", 0.5052, 0.3351, 0.0151], ["N", 0.6727, 0.6692, 0.0145], ["N", 0.8409, 0.002, 0.013], ["N", 0.6691, 0.166, 0.0153], ["N", 0.8392, 0.5079, 0.0161], ["N", 0.0042, 0.8363, 0.0138], ["N", 0.0049, 0.3369, 0.0153], ["Ga", 0.1682, 0.6685, 0.0587], ["Ga", 0.3331, 0.0009, 0.0578], ["Ga", 0.1678, 0.1664, 0.0578], ["Ga", 0.3324, 0.501, 0.059], ["Ga", 0.4999, 0.8334, 0.0578], ["Ga", 0.4991, 0.3314, 0.0592], ["Ga", 0.6695, 0.6683, 0.0588], ["Ga", 0.835, 0.9985, 0.0584], ["Ga", 0.6652, 0.1655, 0.0596], ["Ga", 0.8346, 0.5025, 0.0592], ["Ga", 0.0008, 0.8335, 0.0577], ["Ga", 0.0021, 0.3352, 0.0595], ["N", 0.0, 0.5, 0.0731], ["N", 0.1667, 0.8333, 0.0731], ["N", 0.0, 0.0, 0.0731], ["N", 0.1667, 0.3333, 0.0731], ["N", 0.3333, 0.6667, 0.0731], ["N", 0.3333, 0.1667, 0.0731], ["N", 0.5, 0.5, 0.0731], ["N", 0.6667, 0.8333, 0.0731], ["N", 0.5, 0.0, 0.0731], ["N", 0.6667, 0.3333, 0.0731], ["N", 0.8333, 0.6667, 0.0731], ["N", 0.8333, 0.1667, 0.0731], ["Ga", 0.0, 0.5, 0.1172], ["Ga", 0.1667, 0.8333, 0.1172], ["Ga", 0.0, 0.0, 0.1172], ["Ga", 0.1667, 0.3333, 0.1172], ["Ga", 0.3333, 0.6667, 0.1172], ["Ga", 0.3333, 0.1667, 0.1172], ["Ga", 0.5, 0.5, 0.1172], ["Ga", 0.6667, 0.8333, 0.1172], ["Ga", 0.5, 0.0, 0.1172], ["Ga", 0.6667, 0.3333, 0.1172], ["Ga", 0.8333, 0.6667, 0.1172], ["Ga", 0.8333, 0.1667, 0.1172], ["N", 0.1667, 0.6667, 0.1317], ["N", 0.3333, 1.0, 0.1317], ["N", 0.1667, 0.1667, 0.1317], ["N", 0.3333, 0.5, 0.1317], ["N", 0.5, 0.8333, 0.1317], ["N", 0.5, 0.3333, 0.1317], ["N", 0.6667, 0.6667, 0.1317], ["N", 0.8333, 1.0, 0.1317], ["N", 0.6667, 0.1667, 0.1317], ["N", 0.8333, 0.5, 0.1317], ["N", 0.0, 0.8333, 0.1317], ["N", 1.0, 0.3333, 0.1317], ["Ga", 0.1667, 0.6667, 0.1758], ["Ga", 0.3333, 1.0, 0.1758], ["Ga", 0.1667, 0.1667, 0.1758], ["Ga", 0.3333, 0.5, 0.1758], ["Ga", 0.5, 0.8333, 0.1758], ["Ga", 0.5, 0.3333, 0.1758], ["Ga", 0.6667, 0.6667, 0.1758], ["Ga", 0.8333, 1.0, 0.1758], ["Ga", 0.6667, 0.1667, 0.1758], ["Ga", 0.8333, 0.5, 0.1758], ["Ga", 0.0, 0.8333, 0.1758], ["Ga", 1.0, 0.3333, 0.1758], ["N", 0.0, 0.5, 0.1903], ["N", 0.1667, 0.8333, 0.1903], ["N", 0.0, 0.0, 0.1903], ["N", 0.1667, 0.3333, 0.1903], ["N", 0.3333, 0.6667, 0.1903], ["N", 0.3333, 0.1667, 0.1903], ["N", 0.5, 0.5, 0.1903], ["N", 0.6667, 0.8333, 0.1903], ["N", 0.5, 0.0, 0.1903], ["N", 0.6667, 0.3333, 0.1903], ["N", 0.8333, 0.6667, 0.1903], ["N", 0.8333, 0.1667, 0.1903], ["Ga", 0.0, 0.5, 0.2344], ["Ga", 0.1667, 0.8333, 0.2344], ["Ga", 0.0, 0.0, 0.2344], ["Ga", 0.1667, 0.3333, 0.2344], ["Ga", 0.3333, 0.6667, 0.2344], ["Ga", 0.3333, 0.1667, 0.2344], ["Ga", 0.5, 0.5, 0.2344], ["Ga", 0.6667, 0.8333, 0.2344], ["Ga", 0.5, 0.0, 0.2344], ["Ga", 0.6667, 0.3333, 0.2344], ["Ga", 0.8333, 0.6667, 0.2344], ["Ga", 0.8333, 0.1667, 0.2344], ["N", 0.1667, 0.6667, 0.2489], ["N", 0.3333, 1.0, 0.2489], ["N", 0.1667, 0.1667, 0.2489], ["N", 0.3333, 0.5, 0.2489], ["N", 0.5, 0.8333, 0.2489], ["N", 0.5, 0.3333, 0.2489], ["N", 0.6667, 0.6667, 0.2489], ["N", 0.8333, 1.0, 0.2489], ["N", 0.6667, 0.1667, 0.2489], ["N", 0.8333, 0.5, 0.2489], ["N", 0.0, 0.8333, 0.2489], ["N", 1.0, 0.3333, 0.2489], ["H", 0.3333, 1.0, 0.2719], ["H", 0.1667, 0.1667, 0.2719], ["H", 0.3333, 0.5, 0.2719], ["H", 0.5, 0.8333, 0.2719], ["H", 0.6667, 0.6667, 0.2719], ["H", 0.6667, 0.1667, 0.2719], ["H", 0.8333, 0.5, 0.2719], ["H", 0.0, 0.8333, 0.2719], ["H", 1.0, 0.3333, 0.2719], ["N", 0.46, 0.0869, 0.7271], ["N", 0.2118, 0.8162, 0.8996], ["Al", 0.0155, 0.9019, 0.7496], ["O", 0.7018, 0.3369, 0.9631], ["O", 0.0792, 0.9332, 0.7905], ["Hf", 0.0994, 0.5238, 0.81], ["O", 0.1608, 0.6889, 0.7762], ["Hf", 0.2348, 0.1453, 0.8114], ["O", 0.7125, 0.483, 0.7972], ["N", 0.3663, 0.2058, 0.9541], ["N", 0.8159, 0.7755, 0.7823], ["O", 0.3511, 0.0856, 0.7869], ["O", 0.306, 0.7979, 0.7233], ["O", 0.825, 0.1898, 0.6743], ["Al", 0.83, 0.0872, 0.7437], ["O", 0.9994, 0.5041, 0.9616], ["O", 0.6565, 0.8407, 0.6734], ["O", 0.5917, 0.3784, 0.7394], ["N", 0.1879, 0.0527, 0.7345], ["O", 0.0741, 0.1733, 0.7909], ["Hf", 0.9583, 0.0213, 0.8781], ["O", 0.6475, 0.3906, 0.9119], ["Hf", 0.1531, 0.4889, 0.9375], ["N", 0.1462, 0.3315, 0.677], ["N", 0.9248, 0.6529, 0.8961], ["O", 0.2746, 0.9708, 0.84], ["Al", 0.7487, 0.7533, 0.9359], ["N", 0.6658, 0.2561, 0.8486], ["Hf", 0.5067, 0.1154, 0.819], ["Hf", 0.6872, 0.6489, 0.8145], ["N", 0.4573, 0.1128, 0.8938], ["Hf", 0.6148, 0.0512, 0.8823], ["O", 0.1497, 0.021, 0.8986], ["O", 0.5108, 0.8624, 0.9022], ["N", 0.6448, 0.3262, 0.6766], ["Al", 0.9821, 0.6578, 0.6956], ["O", 0.4393, 0.8974, 0.7868], ["Hf", 0.4827, 0.823, 0.7007], ["O", 0.0434, 0.7917, 0.7247], ["O", 0.6974, 0.5301, 0.8548], ["O", 0.8808, 0.863, 0.9091], ["Hf", 0.0861, 0.6276, 0.8751], ["Hf", 0.4468, 0.5939, 0.8892], ["O", 0.1569, 0.4875, 0.7277], ["O", 0.6717, 0.6751, 0.7216], ["Hf", 0.3605, 0.8355, 0.932], ["Hf", 0.128, 0.148, 0.7016], ["N", 0.0115, 0.6586, 0.8314], ["Hf", 0.1819, 0.1881, 0.933], ["Al", 0.5309, 0.0204, 0.7571], ["O", 0.1846, 0.839, 0.9582], ["N", 0.8488, 0.6741, 0.9543], ["Hf", 0.8142, 0.4455, 0.8307], ["Hf", 0.9074, 0.9588, 0.8072], ["Hf", 0.9791, 0.3501, 0.7015], ["Hf", 0.6385, 0.1647, 0.6981], ["O", 0.9827, 0.9991, 0.672], ["Hf", 0.3916, 0.2159, 0.7484], ["Hf", 0.3289, 0.486, 0.6986], ["Hf", 0.5332, 0.2023, 0.9366], ["Hf", 0.839, 0.4962, 0.9319], ["Hf", 0.9228, 0.278, 0.884], ["O", 0.5374, 0.9648, 0.8408], ["Hf", 0.6638, 0.4949, 0.7007], ["N", 0.6309, 0.9556, 0.7327], ["O", 0.9095, 0.4187, 0.7912], ["O", 0.4956, 0.4922, 0.6756], ["O", 0.7436, 0.2016, 0.9108], ["O", 0.0702, 0.0663, 0.8413], ["O", 0.2437, 0.5166, 0.783], ["N", 0.3056, 0.3277, 0.7259], ["O", 0.1406, 0.7991, 0.6737], ["O", 0.4977, 0.6524, 0.8482], ["Al", 0.2786, 0.9874, 0.8803], ["N", 0.8854, 0.9448, 0.732], ["O", 0.5526, 0.7023, 0.7926], ["O", 0.2561, 0.5755, 0.8971], ["O", 0.6742, 0.8207, 0.9588], ["O", 0.0516, 0.0124, 0.9564], ["O", 0.4052, 0.4001, 0.8881], ["O", 0.3384, 0.3125, 0.7839], ["O", 0.4138, 0.2371, 0.8367], ["O", 0.9975, 0.514, 0.6761], ["O", 0.3575, 0.6588, 0.6724], ["O", 0.2612, 0.6969, 0.8341], ["Hf", 0.7661, 0.3854, 0.7583], ["O", 0.4933, 0.0126, 0.9576], ["Hf", 0.255, 0.9445, 0.7072], ["Hf", 0.1862, 0.3326, 0.7621], ["N", 0.8016, 0.2478, 0.7317], ["O", 0.9882, 0.4623, 0.9083], ["O", 0.4919, 0.9817, 0.6735], ["O", 0.8552, 0.524, 0.724], ["N", 0.8151, 0.817, 0.845], ["Hf", 0.5382, 0.331, 0.8725], ["Al", 0.2605, 0.6492, 0.7485], ["Al", 0.7927, 0.6952, 0.8779], ["O", 0.2715, 0.1084, 0.6761], ["O", 0.8102, 0.0756, 0.8674], ["O", 0.016, 0.2142, 0.7317], ["N", 0.317, 0.6633, 0.9563], ["N", 0.9972, 0.4245, 0.8494], ["N", 0.0525, 0.2138, 0.9001], ["Hf", 0.4575, 0.7793, 0.8203], ["O", 0.6445, 0.6575, 0.9045], ["Hf", 0.6717, 0.7979, 0.7553], ["O", 0.6204, 0.1802, 0.7808], ["Hf", 0.8162, 0.8333, 0.6932], ["Hf", 0.1622, 0.8177, 0.8083], ["Hf", 0.0509, 0.8335, 0.9256], ["N", 0.1692, 0.3355, 0.958], ["N", 0.8333, 0.6648, 0.6759], ["O", 0.424, 0.6579, 0.7323], ["O", 0.7854, 0.0081, 0.782]]}, "definitions": "The barrier for holes is the channel's valence edge less the insulator's, and that for electrons is the insulator's conduction edge less the channel's. By our own rule, the glass's valence edge passes over one filled level for every 20 anions, which in oxides usually puts it 0.2 to 0.7 eV under the highest, and with nitrogen can put it further. Its conduction edge passes over up to as many empty levels that are spread over fewer than ten atoms.", "run_times": ["r²SCAN and HSE06 on the channel's crystal (4 atoms): 11 s on 16 vCPUs (Intel Xeon).", "melt, quench and vibrations of the glass with PET-MAD, 6 runs (106 atoms): 945 to 2,847 s each on 4 vCPUs (AMD EPYC, Intel Xeon).", "r²SCAN relaxation of the glass in the DFT code, 6 runs (106 atoms): 215 to 670 s each on 16 vCPUs (AMD EPYC, Intel Xeon).", "levels of the glass in the DFT code, once with HSE06 and twice with dielectric-dependent PBE0, 6 runs (106 atoms): 436 to 1,176 s each on 16 vCPUs (AMD EPYC, Intel Xeon).", "melt and quench of the insulator on the channel with PET-MAD, 10 runs (282 atoms): 505 to 1,475 s each on 16 vCPUs (AMD EPYC, Intel Xeon).", "r²SCAN relaxation of the stack in the DFT code, 10 runs (372 atoms): 505 to 1,311 s each on 16 vCPUs (Intel Xeon)."]}